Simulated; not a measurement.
{"formula": "Co2NiPt", "space_group": "P4/mmm", "property": "magnetic ground state among collinear orders", "method": {"name": "r²SCAN", "program": "dft", "known_error": "On metals of V to Ni other than oxides and halides in our tests, it told rightly whether a magnet has a net moment or is an antiferromagnet in 82 of 96, made strong magnets' net moments 14% too large on average, and gave moments to 13 of 22 that have no magnetic order. Its competing phases and elements may have used any of our builds. Put on one zero, their energies agreed within 0.13 meV per atom in nine of ten, but about one magnetic run in fifty ended in another state."}, "notes": ["The moments are spins alone, and a site's is that within a sphere whose radius is about 0.4 of its atom's shortest bond.", "The values with spin–orbit coupling rest on a further run, with no atom moved and the spins started along c. All the others leave it out.", "Moments that are too large can reverse the polarisation's sign, as they do in iron.", "r²SCAN puts the magnetic metals Cr, Fe and Co too low in energy beside many of their compounds, so one that has been made can seem unstable, most of all where that element is among its competing phases.", "In our tests r²SCAN made most magnetic metals' net moments too large, a few by over half. A weak moment can be several times too large, and even a large one may not be real."], "caution": "Some of these results are doubtful; see the notes after them.", "values": {"magnetic_order": "ferromagnetic", "kind_of_order_is_decided_in_this_method": true, "net_moment_μB_per_formula_unit": 5.14, "magnetisation_T": 1.24, "site_moments_μB": {"Co": 2.12, "Ni": 0.87, "Pt": 0.38}, "spin_polarisation_at_fermi_level_percent": -56, "with_spin_orbit": {"sizes_of_spin_moments_μB": {"Co": 2.11, "Ni": 0.85, "Pt": 0.38}, "net_spin_moment_μB_per_formula_unit": 5.11}, "without_it_on_the_same_k_points": {"sizes_of_spin_moments_μB": {"Co": 2.11, "Ni": 0.86, "Pt": 0.38}, "net_spin_moment_μB_per_formula_unit": 5.12}, "list_of_orders": [{"order": "parallel spins", "energy_meV_per_magnetic_atom": 0}, {"order": "spins opposed in none of the Co–Co pairs at 2.54 Å and all at 3.73 Å (no moment on Ni)", "energy_meV_per_magnetic_atom": 119}, {"order": "spins opposed in 1/4 of the Co–Co pairs at 2.54 Å, 1/4 of the Co–Ni pairs at 2.59 Å and half of the Co–Co pairs at 3.73 Å (0.5 μB on Ni)", "energy_meV_per_magnetic_atom": 141}, {"order": "spins opposed in all of the Co–Co pairs at 2.54 Å and all at 3.73 Å (no moment on Ni)", "energy_meV_per_magnetic_atom": 216}]}, "structure": {"cell": {"a": 3.593, "c": 3.732}, "sites": [["Co", "2e", 0, 0.5, 0.5], ["Ni", "1a", 0, 0, 0], ["Pt", "1c", 0.5, 0.5, 0]], "relaxed_in": "r²SCAN", "starting_structure": "a calculated one from the Alexandria database"}, "ground_state": {"method": "r²SCAN", "program": "dft", "energy_above_hull_meV_per_atom": 16}, "notes_on_the_results": {"notes": ["By their coarse meshes of k-points, the list's energies can be several meV off.", "The polarisation is averaged over about 0.1 eV, and is negative since it favours the minority spin.", "The crystal lies 16 meV per atom above another structure of this formula, one from our own calculations in space group Cmcm.", "This is the lowest state found from 11 collinear starts. The list's distances and energies, per Co or Ni atom, are from rougher runs with fewer k-points, on the structure relaxed from parallel spins. With the two compared states relaxed and with the full k-points, the best other state lies 114 meV per Co or Ni atom higher. The list leaves out further states, from +167 up."]}}